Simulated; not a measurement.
{"fragment": "SiBr2I", "formula": "SiBr2I", "face": "TaSi₂(10-12)", "about": "Part of a network of reactions for the thermal atomic layer deposition of TaSi2 on itself. The slab was cut from the crystal at rev-vdW-DF2's lattice (a = 4.800, c = 6.586 Å), and is 7.6 Å thick, with its lowest 52% of atoms held and Si outermost. In rev-vdW-DF2 it had the lowest surface energy of 24 endings of 6 low-index faces that aren't polar, each in its smallest cell, at chemical potentials midway between those of the film's equilibria with its two neighbouring solids. In rev-vdW-DF2's tests of this slab with Cl, CO and an adatom, a finer k-mesh than the energies' moved an energy of adsorption by up to 0.009 eV (0.6%), a wider cell (where the site was the same) by 0.01 eV (0.7%), and more held layers by 0.06 eV (3.8%), where the percentages are of those energies' mean size.", "method": "Plane-wave PAW DFT. rev-vdW-DF2 made the structures and vibrations, from starts that learned potentials proposed, and r²SCAN+rVV10, optB88-vdW and RPBE are single points on those structures. optB88-vdW is close kin to rev-vdW-DF2, so their agreement shows little, and RPBE has no dispersion, so it binds large fragments too weakly. A star marks what is adsorbed. Each fragment is alone in its cell on a clean face, where a film that grows is crowded and rough. Energies are electronic, with no zero-point energy unless they say so. The slab is Ta27Si60, with its lowest 45 atoms held, in a cell of 1.53 nm² by 25 Å, with a dipole correction. Its k-mesh is 2×2 shifted for structures and 3×3 shifted for energies, which are extrapolated from a Gaussian smearing of 0.2 eV. Each energy had a search for lower electronic states. rev-vdW-DF2's also tested for a magnet, and the other methods have spin only where it found one. Free molecules and solids were relaxed in rev-vdW-DF2 too, in cells and meshes of their own, and each method has one cutoff for them and the slab. Atoms count as bonded within 1.22 times the sum of their covalent radii plus 0.1 Å, and hollows of different stacking aren't told apart. Wavenumbers are with the slab held still, so by the reduced mass the stretch of a bond to one of its atoms is too low, by up to about half where that atom is much the lighter.", "search": "The learned potential PET-MAD relaxed 112 starts, which were made by docking it at random sites. It then tried 64 changes to the lowest. Another learned potential relaxed 144 more starts. DFT relaxed 5 of the proposed structures.", "known_errors": ["Against 9 binding energies of H, O and small molecules on Ru, Rh and Ir, derived from measurements, the mean absolute error was 0.33 eV (29% of the mean size) in rev-vdW-DF2, 0.49 (43%) in r²SCAN+rVV10, 0.33 (29%) in optB88-vdW and 0.29 (25%) in RPBE. In rev-vdW-DF2, all of them were too strong. RPBE's error is mostly that of NH₃ and two alkanes, which it binds too weakly or not at all. In rev-vdW-DF2, 7 differences between them of over 0.2 eV (0.61 on average) were 25% off, and 100% had the right sign. So rev-vdW-DF2 missed our pass mark (0.2 eV and 25%, with differences under 50% off and 85% right in sign). Trends between faces are barely tested. No measured case had a halogen, a precursor or a large ligand, or was on Mo or a compound.", "A random 75 early fragments were searched again, about three times as hard and from another seed. In rev-vdW-DF2 that found a state over 0.1 eV lower (3% of a mean formation energy) in 6 of them, by at most 0.8 eV. The larger ones among them had had about 50 to 65 starts on PET-MAD, where later ones have 112."], "first_starts_that_became_something_else_on_PET-MAD": {"SiBr2* + I*": 23, "SiBrI* + Br*": 13, "SiBr* + Br* + I*": 11, "SiI* + 2 Br*": 4}, "formation_energy_eV": {"reaction": "2 HBr(g) + SiH4(g) + HI(g) → SiBr2I* + 3.5 H2(g)", "rev-vdW-DF2": -3.55, "r²SCAN+rVV10": -3.55, "optB88-vdW": -3.59, "RPBE": -2.22, "range": "1.37 eV, 42% of their mean size (0.04 eV without RPBE)", "signs": "agree"}, "in_rev-vdW-DF2": {"bonded": "Si to 1 Ta; I to 1 Si and 1 Ta", "bonds_to_the_slab_Å": {"Si2–Ta(s)": [2.57], "I4–Si(s)": [3.08], "I4–Ta(s)": [3.1]}, "own_bonds_Å": {"Br1–Si2": 2.29, "Si2–Br3": 2.28, "Si2–I4": 2.72}, "bader_charge_e": -0.47, "bader_charges_e": {"Br1": -0.63, "Si2": 1.14, "Br3": -0.63, "I4": -0.35}, "work_function_eV": {"clean": 4.94, "with_it": 5.08}, "d_band_centre_of_the_bonded_atoms_when_clean_eV": 0.62, "largest_move_of_a_slab_atom_Å": 0.15, "wavenumbers_cm-1": "23 29 31 55 70 76 89 94 144 220 369 398", "poses_and_their_eV_above_it_on_the_structures_mesh": [["Si to 1 Ta; I to 1 Si and 1 Ta", 0.0], ["Br to 1 Ta; Si to 1 Ta", 0.11]], "structure_Å": "Br1 0.00 0.00 3.14; Si2 1.03 1.53 1.78; Br3 2.70 2.27 3.14; I4 -0.69 3.64 1.89; Ta(s) 1.29 1.23 -0.76; Ta(s) -0.12 4.14 -1.11; Si(s) -2.63 3.02 -0.41"}, "doubts": ["Some of these results are doubtful; see the notes after them."], "notes_on_the_results": {"doubts": ["In DFT 1 of its 5 starts didn't stay whole, and the lowest of those became SiBrI* + Br*, so this minimum may be a high and short-lived one, whose energy is no guide to how strongly the face binds it."]}, "run_times": ["a search for a fragment's poses with the learned potential PET-MAD (91 atoms): 702 s on 16 vCPUs (Intel Xeon).", "relaxations with a learned potential, and not DFT (91 atoms): 16 s on one shared H100.", "rev-vdW-DF2 relaxation of a slab, 6 runs (87 to 91 atoms): 36 to 386 s each on 16 vCPUs (AMD EPYC, Intel Xeon).", "rev-vdW-DF2 single point on a slab, with a search for lower electronic states, 3 runs (87 to 91 atoms): 24 to 328 s each on 16 vCPUs (AMD EPYC).", "r²SCAN+rVV10 single point on a slab, with a search for lower electronic states, 2 runs (87 to 91 atoms): 135 to 173 s each on 16 vCPUs (AMD EPYC).", "optB88-vdW single point on a slab, with a search for lower electronic states, 2 runs (87 to 91 atoms): 43 to 153 s each on 16 vCPUs (AMD EPYC, Intel Xeon).", "RPBE single point on a slab, with a search for lower electronic states, 2 runs (87 to 91 atoms): 47 to 48 s each on 16 vCPUs (AMD EPYC).", "rev-vdW-DF2 force constants of an adsorbate by finite differences in the DFT code (91 atoms): 412 s on 16 vCPUs (AMD EPYC)."]}